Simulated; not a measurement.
{"formula": "RuIrPdPt", "space_group": "P4mm", "property": "surface energy and work function", "of": {"face": "(1 0 0)", "termination": "half a plane of RuPd, with IrPt at 1.36 Å beneath it as cut"}, "method": {"name": "r²SCAN on a slab", "program": "dft", "known_error": "In our r²SCAN tests, work functions were 0.2 eV too low on average and up to 0.7 (37 faces of 16 crystals), and five elements' mean surface energies within 21% of measurement; compounds' are untested."}, "notes": ["The surface stress is rough: in our test on one face of a metal, it went from 0.8 to 1.9 N/m with the mesh and the thickness.", "The cut leaves half of one plane on each side, and a face that ends in a whole plane can have very different values.", "The cut breaks 9.4 Ir–Pd (2.78 Å), 9.4 Pd–Pt (2.83 Å), 9.4 Ru–Ir (2.61 Å), 9.4 Ru–Pt (2.74 Å), 4.7 Ir–Ir (2.72 Å), 4.7 Pd–Pd (2.72 Å), 4.7 Pt–Pt (2.72 Å) and 4.7 Ru–Ru (2.72 Å) bonds per nm², for the two new faces together.", "The slab is bare and stoichiometric. A learned potential (PET-OMat) chose its cut and starting positions, from which r²SCAN relaxed it. A reconstruction may have been missed, and no other thickness was tried.", "The values leave out spin–orbit coupling."], "structure": {"cell": {"a": 2.722, "c": 7.804}, "sites": [["Ru", "1a", 0, 0, 0], ["Ir", "1b", 0.5, 0.5, 0.2267], ["Pd", "1a", 0, 0, 0.4844], ["Pt", "1b", 0.5, 0.5, 0.75]], "relaxed_in": "r²SCAN", "starting_structure": "a calculated one from the Alexandria database", "slab": {"atoms": 48, "thickness_A": 16.3, "surface_cell": {"a": 2.72, "b": 15.61, "gamma": 90.0}}}, "values": {"surface_energy_J_per_m2": 2.61, "work_function_eV": 4.77, "tensile_surface_stress_averaged_over_directions_N_per_m": 2.6, "outer_atoms_move_out_from_slab_middle_A": {"Ru": -0.19, "Pd": -0.1}}, "ground_state": {"method": "r²SCAN", "program": "dft", "energy_above_hull_meV_per_atom": 17, "magnetic_order": "none"}, "notes_on_the_results": {"notes": ["Another cut of this face gives 2.64 J/m², as the mean of its two sides."]}, "run_times": {"this_property": ["The learned potential PET-OMat, first guess at the structure, which DFT may not use (4 atoms): 13 s on 4 vCPUs (AMD EPYC).", "The learned potential PET-OMat, screening and relaxations of candidate slabs, 3 runs (at most 112 atoms): from 30 s (1 face) to 1.9 min (14 faces) on 16 vCPUs, summing to 3.2 min.", "r²SCAN relaxation in a fixed cell (8 atoms, 196 k-points, cell with vacuum, 4 steps): 41 s on 4 vCPUs (Intel Xeon).", "r²SCAN relaxation in a fixed cell, 4 runs (cell with vacuum): from 37 s (24 atoms, 70 k-points, 5 steps) to 4.5 min (48 atoms, 42 k-points, 5 steps) on 16 vCPUs, summing to 7.3 min.", "r²SCAN single point, 6 runs: from 53 s (4 atoms, 3,600 k-points) to 3.0 min (8 atoms, 2,080 k-points) on 4 vCPUs (Intel Xeon), summing to 11 min.", "r²SCAN single point, 4 runs (cell with vacuum): from 51 s (24 atoms, 140 k-points) to 3.2 min (48 atoms, 80 k-points) on 16 vCPUs, summing to 6.8 min.", "Together these used 5.4 vCPU-hours.", "These runs were for 5 cuts of its faces together."]}}